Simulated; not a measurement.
{"formula": "Sr3Hf2O7", "space_group": "I4/mmm", "property": "infrared spectrum", "method": {"name": "r²SCAN, from the harmonic vibrations at Γ and the Born charges", "program": "dft", "known_error": "In our tests of r²SCAN on 200 measured infrared and Raman lines of 41 crystals, half of the frequencies were within 1.6% and nine in ten within 7%, soft ones worst, but no intensity was compared with a measurement."}, "notes": ["By symmetry, the optical modes are 4A1g + B1g + 5Eg, seen in Raman spectra alone; 5A2u + 6Eu, seen in infrared spectra alone; and B2u, seen in neither.", "Only a few kinds of bond are examined in naming a mode's motion, so it may also stretch others.", "The lines are at their harmonic, transverse frequencies. Stability away from Γ wasn't calculated. Intensities are areas, averaged over directions and for a mole of the formula as it's written. A relative one has the largest as 100, and is null where symmetry forbids the line. Brackets give the direction of the field that is absorbed. Only the main shares of the kinetic energy are given.", "The values leave out spin–orbit coupling.", "The remaining notes are on the crystal's structure and ground state.", "The gap in r²SCAN is typically 20 to 30% too narrow, by our tests."], "caution": "The crystal's structure or ground state is in some doubt; see the notes after the results.", "values": {"infrared_active_lines": 11, "strongest_line_cm-1": 601, "its_intensity_km_per_mol": 3379, "total_intensity_km_per_mol": 12189, "highest_polar_longitudinal_frequency_cm-1": 752, "lines": [{"frequency_cm-1": 41, "symmetry": "Eu (⊥ c)", "relative_intensity": 35, "raman_active": false, "kinetic_energy": "Sr 76%, O 21%"}, {"frequency_cm-1": 56, "symmetry": "Eg", "relative_intensity": null, "raman_active": true, "kinetic_energy": "Sr 59%, Hf 32%"}, {"frequency_cm-1": 65, "symmetry": "Eu (⊥ c)", "relative_intensity": 28, "raman_active": false, "kinetic_energy": "Sr 65%, O 31%"}, {"frequency_cm-1": 93, "symmetry": "Eg", "relative_intensity": null, "raman_active": true, "kinetic_energy": "Hf 41%, O 31%, Sr 28%"}, {"frequency_cm-1": 121, "symmetry": "A2u (∥ c)", "relative_intensity": 11, "raman_active": false, "kinetic_energy": "Sr 71%, Hf 16%"}, {"frequency_cm-1": 150, "symmetry": "Eu (⊥ c)", "relative_intensity": 0, "raman_active": false, "kinetic_energy": "O 75%"}, {"frequency_cm-1": 150, "symmetry": "A1g", "relative_intensity": null, "raman_active": true, "kinetic_energy": "Hf 84%, O 16%"}, {"frequency_cm-1": 171, "symmetry": "A2u (∥ c)", "relative_intensity": 3, "raman_active": false, "kinetic_energy": "Sr 88%"}, {"frequency_cm-1": 187, "symmetry": "A1g", "relative_intensity": null, "raman_active": true, "kinetic_energy": "Sr 98%"}, {"frequency_cm-1": 191, "symmetry": "Eg", "relative_intensity": null, "raman_active": true, "kinetic_energy": "O 83%, Hf 17%"}, {"frequency_cm-1": 195, "symmetry": "Eu (⊥ c)", "relative_intensity": 68, "raman_active": false, "kinetic_energy": "O 66%, Hf 28%"}, {"frequency_cm-1": 205, "symmetry": "B2u", "relative_intensity": null, "raman_active": false, "kinetic_energy": "O 100%"}, {"frequency_cm-1": 215, "symmetry": "Eg", "relative_intensity": null, "raman_active": true, "kinetic_energy": "O 79%"}, {"frequency_cm-1": 221, "symmetry": "B1g", "relative_intensity": null, "raman_active": true, "kinetic_energy": "O 100%"}, {"frequency_cm-1": 234, "symmetry": "Eu (⊥ c)", "relative_intensity": 9, "raman_active": false, "kinetic_energy": "O 93%"}, {"frequency_cm-1": 255, "symmetry": "A2u (∥ c)", "relative_intensity": 57, "raman_active": false, "kinetic_energy": "O 69%, Hf 29%"}, {"frequency_cm-1": 397, "symmetry": "A1g", "relative_intensity": null, "raman_active": true, "kinetic_energy": "O 86%"}, {"frequency_cm-1": 521, "symmetry": "A2u (∥ c)", "relative_intensity": 46, "raman_active": false, "kinetic_energy": "O 98%", "motion": "stretches Hf–O"}, {"frequency_cm-1": 596, "symmetry": "Eg", "relative_intensity": null, "raman_active": true, "kinetic_energy": "O 98%", "motion": "stretches Hf–O"}, {"frequency_cm-1": 601, "symmetry": "Eu (⊥ c)", "relative_intensity": 100, "raman_active": false, "kinetic_energy": "O 98%", "motion": "stretches Hf–O"}, {"frequency_cm-1": 609, "symmetry": "A1g", "relative_intensity": null, "raman_active": true, "kinetic_energy": "O 96%", "motion": "stretches Hf–O"}, {"frequency_cm-1": 739, "symmetry": "A2u (∥ c)", "relative_intensity": 2, "raman_active": false, "kinetic_energy": "O 98%", "motion": "stretches Hf–O"}]}, "structure": {"cell": {"a": 4.108, "c": 20.902}, "sites": [["Sr", "2a", 0, 0, 0], ["Sr", "4e", 0, 0, 0.1865], ["Hf", "4e", 0, 0, 0.4004], ["O", "2b", 0, 0, 0.5], ["O", "4e", 0, 0, 0.3014], ["O", "8g", 0, 0.5, 0.0979]], "relaxed_in": "r²SCAN", "starting_structure": "a calculated one from the Alexandria database"}, "ground_state": {"method": "r²SCAN", "program": "dft", "energy_above_hull_meV_per_atom": 27, "magnetic_order": "none"}, "notes_on_the_results": {"notes": ["The Born charges, as means over directions and each element's atoms, are 2.49 for Sr, 5.50 for Hf and −2.64 for O. A line's dipole needn't follow from the mean Born charges, since their principal values run from −4.49 to −1.73 for O.", "The remaining notes are on the crystal's structure and ground state.", "Another structure of this formula, one from the Materials Project in space group Ccce, lies 15 meV per atom below the crystal."]}, "run_times": {"this_property": ["r²SCAN DFPT Γ-point phonons, permittivity and Born charges with their ground state (12 atoms, 64 k-points, further k-points of its own for the field's response): 26 s on 16 vCPUs (AMD EPYC)."]}}